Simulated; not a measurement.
{"formula": "PbTi2O6", "space_group": "C2/m", "property": "refractive index and optical absorption", "method": {"name": "r²SCAN by independent particles, moved to HSE06's gap, without excitons, local fields, phonons or spin–orbit coupling", "program": "dft", "known_error": "In our tests on 54 crystals with direct gaps over 1.2 eV, it missed the refractive index measured below the gap by 3% on average, while Abbe numbers were about a quarter too high, and absorption near the edge was often only half the measured."}, "notes": ["If p, d or f levels of Pb form a band edge, spin–orbit coupling mixes them, which can brighten a weak or forbidden transition, though not one that parity forbids, and can shrink the spread between polarisations.", "The onsets share the error of HSE06's gap. In our tests on 25 oxides of early transition metals to which it gave 2 to 4 eV, HSE06 missed the measured gap, mostly an edge of absorption, by 0.4 eV on average, and was usually too wide.", "Coordinates of k are in the reciprocal axes of the conventional cell.", "The remaining notes are on the crystal's structure and ground state.", "The gap in r²SCAN is typically 20 to 30% too narrow, by our tests."], "structure": {"cell": {"a": 9.826, "b": 3.658, "c": 6.711, "beta": 115.83}, "sites": [["Pb", "2a", 0, 0, 0], ["Ti", "4i", 0.177, 0, 0.6155], ["O", "4i", 0.0156, 0, 0.6932], ["O", "4i", 0.2899, 0, 0.4145], ["O", "4i", 0.3484, 0, 0.8945]], "relaxed_in": "r²SCAN", "starting_structure": "a calculated one, made by putting other elements into a structure from the Materials Project or the Crystallography Open Database and relaxing it with the learned potential PET-OMat"}, "values": {"refractive_index_at_long_wavelengths": 2.39, "electronic_permittivity": 5.72, "refractive_index_at_589_nm": 2.56, "refractive_index_at_589_nm_by_polarisation": {"at 5° from a": 2.46, "nearly perpendicular to the ab plane": 2.57, "along b": 2.63}, "birefringence_at_long_wavelengths": 0.135, "birefringence_at_589_nm": 0.167, "abbe_number": null, "onset_of_direct_absorption_at_1_per_μm_eV": 2.68, "onset_above_band_gap_eV": 0.46, "onset_of_direct_absorption_at_10_per_μm_eV": 2.86, "direct_absorption_at_589_nm_per_μm": 0, "efficiency_of_an_ideal_solar_cell_0.5_μm_thick_by_direct_absorption_percent": 7.9}, "ground_state": {"method": "r²SCAN", "program": "dft", "energy_above_hull_meV_per_atom": 17, "magnetic_order": "none"}, "notes_on_the_results": {"notes": ["Every transition is moved up by 0.95 eV, which makes the least direct gap 2.53 eV, as in HSE06. The band gap in HSE06 is 2.23 eV, and without phonons nothing is absorbed between the two.", "The transition across r²SCAN's least direct gap, at the zone-boundary point k = (1, 0, 0), is forbidden or nearly so: its Kane energy 2|p|²/m is under 0.01 eV. The first transition at that point whose mean Kane energy is 1 eV or more lies 2.50 eV higher.", "Some polarisation reaches 1 per μm at 2.64 eV, and at 2.80 eV all of them do, a spread of 0.15 eV.", "Up to 10 eV, the mean ε₂, smoothed, has peaks of 4.0 at 4.1 eV, 8.4 at 5.8 eV and 5.6 at 8.2 eV.", "The mean index rises by 0.2002 from 656 to 486 nm, for an Abbe number of 7.8, which doesn't count, since the crystal absorbs at or near those wavelengths.", "Sunlight (AM1.5G) offers 10.2 mA/cm² above the band gap of 2.23 eV, of which a film 500 nm thick on a mirror, with no reflection at its front, absorbs 4.5. With only the radiative loss of a perfect absorber with that gap, a film's efficiency would be 7.9%."]}, "run_times": {"this_property": ["HSE06 single point with band energies (9 atoms, 144 k-points, bands at 1 k-point): 39 s on 16 vCPUs (AMD EPYC).", "r²SCAN single point with independent-particle optics, 2 runs (9 atoms, 180 k-points): 12 s (1 k-point for the optics, 23 empty bands) and 1.9 min (36 empty bands) on 4 vCPUs (AMD EPYC).", "Together these used 19 vCPU-minutes."]}}